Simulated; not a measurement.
{"formula": "Li3Cr2O5", "space_group": "P-1", "property": "band gap", "method": {"name": "HSE06, without phonons or spin–orbit coupling", "program": "dft", "known_error": "In our tests on 44 magnetic insulators of 3d metals, HSE06 missed the measured gap, mostly an edge of absorption, by 0.7 eV on average, and was usually too wide."}, "notes": ["Those differ slightly, which adds to the error of any difference between the runs, and can by itself fail a check.", "Whether the gap is direct is judged in the zone of the magnetic cell, which is twice as large as the crystal's primitive cell and folds its bands.", "HSE06 can hold up moments and open a false gap in a compound that is really a metal, as many with one d electron or a mixed valence are.", "The remaining notes are on the crystal's structure and ground state.", "r²SCAN+U can choose the wrong magnetic order, or give one to a crystal that really has none."], "structure": {"cell": {"a": 4.979, "b": 5.036, "c": 7.662, "alpha": 70.43, "beta": 70.66, "gamma": 79.88}, "sites": [["Li", "1a", 0, 0, 0], ["Li", "1h", 0.5, 0.5, 0.5], ["Li", "2i", 0.1099, 0.5047, 0.2919], ["Li", "2i", 0.2813, 0.4964, 0.9045], ["Cr", "2i", 0.1947, 0.9994, 0.6033], ["Cr", "2i", 0.4118, 0.0047, 0.193], ["O", "2i", 0.0632, 0.2308, 0.1635], ["O", "2i", 0.1572, 0.7757, 0.4386], ["O", "2i", 0.2731, 0.2216, 0.7436], ["O", "2i", 0.3752, 0.7737, 0.042], ["O", "2i", 0.4533, 0.2263, 0.3518]], "relaxed_in": "r²SCAN+U (U = 1 eV on Cr)", "starting_structure": "a guess, made by putting other elements into another crystal's structure, and relaxing or resizing it with learned potentials"}, "values": {"band_gap_eV": 1.93, "gap_type": "indirect, but nearly direct", "least_direct_gap_eV": 1.95, "sizes_of_the_largest_moments_within_atomic_spheres_μB": {"Cr": 2.4}}, "ground_state": {"method": "r²SCAN+U", "program": "dft", "energy_above_hull_meV_per_atom": 17, "band_gap_eV": 0.52, "magnetic_order": "antiferromagnetic"}, "notes_on_the_results": {"notes": ["The remaining notes are on the crystal's structure and ground state.", "Against the structure on which the magnetic orders were first compared, the change to the lowest one's structure shifts atoms by up to 0.09 Å.", "The search for the ground state also went on from the structure and moments of another calculation of this crystal, which had ended lower than its usual starts, and whose times aren't counted here. That calculation began from its own structure, in space group P-1, which may have been a measured one."]}, "run_times": {"this_property": ["HSE06 single point with band energies (40 atoms, 24 k-points, bands at 4 k-points, spin-polarised): 80 s on 16 vCPUs (Intel Xeon).", "PBEsol+U single point (40 atoms, 12 k-points, spin-polarised): 43 s on 4 vCPUs (Intel Xeon).", "PBEsol+U single point (40 atoms, 12 k-points, spin-polarised): 5 s on 16 vCPUs (Intel Xeon).", "PBEsol+U search for the lowest filling of the orbitals (40 atoms, 12 k-points, spin-polarised, light settings): 3.3 min on 4 vCPUs (Intel Xeon).", "HSE06 single point with band energies (40 atoms, 24 k-points, bands at 4 k-points, spin-polarised): 13 min on 16 vCPUs (Intel Xeon).", "Together these used 4.1 vCPU-hours."]}}